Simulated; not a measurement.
{"formula": "Cs2NaBiBr6", "space_group": "P2_1/c", "property": "Bader charges", "method": {"name": "r²SCAN+rVV10, with Bader's analysis of the density", "program": "our DFT code", "known_error": "In our tests on over 100 crystals, our DFT code's and VASP's mean charges of an element differed by 0.01 e in the median, and by about 0.3 e at most, in perchlorates, where our DFT code's match a calculation with all the electrons."}, "notes": ["A Bader charge is not an oxidation state: in a salt it's usually smaller, and in an alloy it also counts how the atoms share the space.", "Our own script averages the atoms' charges, and gives any maximum of the density on a bond between two like atoms of a non-metal or metalloid to those atoms.", "The values leave out spin–orbit coupling.", "The remaining notes are on the crystal's structure and ground state.", "Without spin–orbit coupling, the gap in r²SCAN+rVV10 of a compound of Pb, Bi or Po can be far wider than the real one, as it is in PbTe and Bi₂Te₃.", "With spin–orbit coupling a gap in r²SCAN+rVV10 is usually too narrow, so it needn't be nearer the real one than the gap without."], "structure": {"cell": {"a": 7.967, "b": 7.98, "c": 13.89, "beta": 124.82}, "sites": [["Cs", "4e", 0.2422, 0.0325, 0.7496], ["Na", "2a", 0, 0, 0], ["Bi", "2d", 0.5, 0, 0.5], ["Br", "4e", 0.1927, 0.2136, 0.4768], ["Br", "4e", 0.2678, 0.7148, 0.4805], ["Br", "4e", 0.2935, -0.004, 0.2517]], "relaxed_in": "r²SCAN+rVV10", "starting_structure": "a calculated one from the Alexandria database"}, "values": {"mean_charges_e": {"Cs": 0.87, "Na": 0.87, "Bi": 1.55, "Br": -0.69}, "mean_basin_volumes_Å3": {"Cs": 40.6, "Na": 9.2, "Bi": 21.3, "Br": 41.8}}, "ground_state": {"method": "r²SCAN+rVV10", "program": "our DFT code", "energy_above_hull_meV_per_atom": 5, "magnetic_order": "none"}, "run_times": {"this_property": ["Our DFT code, r²SCAN+rVV10 single point with Bader charges (20 atoms, 60 k-points): 17 s on 16 vCPUs (AMD EPYC)."]}}